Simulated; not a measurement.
{"formula": "TiTa3N4", "space_group": "Pm-3m", "property": "dilute substitutional solute", "of": {"solute": "Mo"}, "method": {"name": "r²SCAN supercell, relaxed in a fixed cell and corrected for its strain", "program": "dft", "known_error": "In pure non-magnetic metals, plain r²SCAN missed 22 measured heats of solution by 0.13 eV on average and up to 0.5, 32 changes of volume by 0.6 Å³ and up to 3.8, with transition metals' the worst, and 18 bindings with a vacancy by 0.07 eV and up to 0.2, and all three heats at saturation were 0.3 to 0.7 eV too high; no compound was checked."}, "notes": ["One atom of Mo took the place of one of Ta or Ti or N in a supercell of 72 atoms that repeats every 9.8 Å, and the atoms were relaxed in the fixed cell. Each of four unlike sites was calculated.", "No site between the atoms was calculated. Each relaxation kept its starting symmetry, so a lower form with less would have been missed. Zero-point motion and the entropy of vibrations are left out.", "An element's sites are numbered in the order in which the structure lists them.", "The values leave out spin–orbit coupling."], "values": {"heat_of_solution_from_its_element_eV": null, "heat_of_solution_at_saturation_eV": null, "change_of_volume_Å3_per_solute_atom": null}, "structure": {"cell": {"a": 4.361}, "sites": [["Ti", "1a", 0, 0, 0], ["Ta", "3c", 0, 0.5, 0.5], ["N", "1b", 0.5, 0.5, 0.5], ["N", "3d", 0.5, 0, 0]], "relaxed_in": "r²SCAN", "starting_structure": "an ordered model of a disordered alloy, made by putting other elements into a structure from the Materials Project or the Crystallography Open Database and relaxing it with the learned potential PET-OMat"}, "ground_state": {"method": "r²SCAN", "program": "dft", "energy_above_hull_meV_per_atom": 265, "magnetic_order": "none"}, "notes_on_the_results": {"notes": ["With the Mo on Ta, a check fails. The crystal itself has a lower form, into which the defect lets it relax. With the atom put back, the supercell of 72 atoms relaxes to 19 meV per atom under the crystal, or 1.39 eV in all. There N has moved furthest, by 0.23 Å, and to within 0.1 Å the space group is P-1. With the Mo on Ti, a check fails. The crystal itself has a lower form, into which the defect lets it relax. With the atom put back, the supercell of 72 atoms relaxes to 21 meV per atom under the crystal, or 1.54 eV in all. There N has moved furthest, by 0.27 Å, and to within 0.1 Å the space group is R-3. The electrons or holes that it frees crowd the bands of so small a supercell, which can make its energy far too high. So the numbers below are only as calculated, and none counts as a value.", "Its heat of solution on Ta is −0.29 eV, counted from bcc Mo (space group Im-3m), so dissolving it gives off heat. That is for the growth of the host that favours the solute most, with a chemical potential, counted from the element at 0 K, of −1.56 eV for Ta, in equilibrium with solid TiN from the Materials Project and solid TiTa₉N₁₂ from our own calculations. It would be 0.45 eV on Ti, 8.02 eV on N2 and 8.34 eV on N1, in the growth that favours each. So those differences aren't site preferences. In a growth in which the host is poorest in Ta, the Mo prefers the site of Ta to that of Ti by 0.74 eV. In a growth in which the host is poorest in Ti, the Mo prefers the site of Ta to that of Ti by 0.74 eV. In a growth in which the host is poorest in N, the Mo prefers the site of Ta to that of Ti by 0.74 eV. None of the compounds of Mo that were calculated would form first in that growth, so the heat at saturation is the same. With little or no cost even then, it may dissolve far beyond the dilute limit, or form a compound that isn't listed. The host lies 265 meV per atom above its competing phases, which set the chemical potentials. Its own atoms' are on average that much higher, and one element's may be several times that, which would shift the heats.", "Relaxing moves the nearest atoms: 6 N by 0.07 Å outwards on average. By the cell's stress and the host's bulk modulus, each atom of Mo would shrink the crystal by 1.1 Å³, or 10% of a mean atom's volume. The Mo has next to no moment.", "With the Mo on N2, a check fails. The crystal itself has a lower form, into which the defect lets it relax. With the atom put back, the supercell of 72 atoms relaxes to 18 meV per atom under the crystal, or 1.31 eV in all. There N has moved furthest, by 0.24 Å, and to within 0.1 Å the space group is P-1. With the Mo on N1, a check fails. The crystal itself has a lower form, into which the defect lets it relax. With the atom put back, the supercell of 72 atoms relaxes to 21 meV per atom under the crystal, or 1.54 eV in all. There N has moved furthest, by 0.27 Å, and to within 0.1 Å the space group is R-3. That bears on no value, but does on any figure above for that site or pair."]}, "run_times": {"this_property": ["Choice of a supercell: 2 s on 16 vCPUs (AMD EPYC).", "r²SCAN single point (8 atoms, 1,944 k-points): 55 s on 4 vCPUs (AMD EPYC 9R45).", "r²SCAN single point, 14 runs: from 21 s (8 atoms, 1,944 k-points) to 3.0 min (72 atoms, 6×6×6 k-mesh) on 16 vCPUs (AMD EPYC), summing to 21 min.", "r²SCAN relaxation in a fixed cell, 8 runs (72 atoms, 3×3×3 k-mesh): from 21 s (7 steps) to 1.7 min (12 steps) on 16 vCPUs (AMD EPYC), summing to 8.0 min.", "Together these used 7.7 vCPU-hours.", "Its runs, timed or not, include those on the perfect crystal, but not any shared ones behind its elements' energies and its competing phases."]}}